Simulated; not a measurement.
{"material": "amorphous Si₂₂Ge₁₉Se₄₅S₁₄", "family": "infrared chalcogenide glasses", "design": {"base": "Se", "second": "Si", "second_percent": 22, "third": "Ge", "third_percent": 19, "fourth": "S", "fourth_percent": 14}, "nominal_atomic_percent": {"Ge": 19.0, "S": 14.0, "Se": 45.0, "Si": 22.0}, "method": "One cell of this glass, which learned potentials quenched from the melt and DFT then relaxed. One cell's values scatter about the glass's. The melts were cooled under a load, which was chosen to bring six trial glasses near their measured densities. So fast a quench leaves more disorder than a real glass has, and the composition may really crystallise or unmix. The cells were relaxed in r²SCAN+rVV10 at one k-point, without spin, first by VASP and then more tightly by our DFT code, which moved this cell's atoms by up to 0.24 Å. The density, the neighbours, the spectrum and HSE06's levels are our DFT code's, of the cells as it left them. The moduli, the formation energy and any dielectric constant are VASP's, of the cells as VASP had left them. A cell counts as relaxed if no force is over 0.15 eV/Å. A learned potential proposes how the ions follow a strain or a field, and directions in which it slides are pinned. That can leave one cell's modulus a fifth too high. The moduli are Voigt's averages, an upper bound. Neighbours are counted within 0.4 Å of the sum of their covalent radii but not across four-membered rings, and their means are over the atoms. The mean bond length averages each kind of bond's median. The formation energy is from the elements' crystals and molecules, whose runs had their own cutoff and k-meshes, with no correction. The electrons' responses are plain r²SCAN's. The spectrum is our DFT code's, of independent electrons on a 2×2×2 mesh, with the empty bands raised by HSE06's shift. Tauc's line is fitted where α is 100,000 to 400,000 per cm. The index is at 1550 nm, from that spectrum alone. The index leaves out the defects' absorption, below the Tauc gap or under 0.25 eV in r²SCAN. From that cut up to the foot of the range of Tauc's fit, or to 0.2 eV above the cut if that is higher, ε₂ is capped by a curve of Tauc's form, (1 − cut/E)², which is scaled to meet the spectrum there, so that ε₂ falls to zero with no step. That shape is a choice. The cut, and the share of ε₂ that the cap keeps, are the whole glass's. A nearly gapless cell's index can be a fifth from the others'. In plain r²SCAN this cell's gap is 0.31 eV at Γ, but 0.19 eV on the spectrum's mesh, so a gap at Γ overstates its band gap.", "check_against_measurements": {"summary": "Against measurements on chalcogenide films and glasses, this method's mean error, and its root-mean-square error in a change, were: density 3% low and 4% (32 cases, and 1 with no value); Young's modulus 14% low and 20% (32 cases); index 7% high and 11% (18 cases); dielectric constant κ 4% high and 24% (8 cases, and 2 with no value); Tauc gap 22% low and 29% (27 cases). Over amorphous materials of all sorts, they were 1% high and 2% for 50 bond lengths, and 1% high and 13% for 53 coordination numbers. Between like materials the Tauc gap did no better than predicting no change. There were too few cases to judge dielectric constant κ. No formation energy or thermal conductivity was compared. The check didn't have the cap on the spectrum, or our DFT code's relaxation, spectra and levels, so the errors with those are untested.", "properties": {"density": {"bar": "met", "least_change_taken_as_resolved": "10%"}, "Young's modulus": {"bar": "missed, with an error in a change of 20%, against a bar of 13% and 44% for predicting no change", "least_change_taken_as_resolved": "22%"}, "refractive index": {"bar": "missed, with an error in a change of 11%, against a bar of 3.5% and 22% for predicting no change", "least_change_taken_as_resolved": "13%"}, "mean bond length": {"bar": "missed, with an error in a change of 2.7% among films, against a bar of 2% and 22% for predicting no change", "least_change_taken_as_resolved": "4%"}, "mean coordination number": {"bar": "missed, with an error in a change of 13% (15% among films), against a bar of 10% and 69% for predicting no change", "least_change_taken_as_resolved": "17%"}}, "failed": {"Tauc gap, between like materials": "an error in a change of 29%, against a bar of 9% and 24% for predicting no change"}}, "atoms_in_the_cell": {"Ge": 19, "S": 14, "Se": 45, "Si": 22}, "density_g_per_cm3": 3.61, "youngs_modulus_gpa": null, "mean_coordination": 2.8, "mean_bond_length_angstrom": 2.349, "formation_energy_ev_per_atom": -0.317, "refractive_index": 2.442, "tauc_gap_ev": 1.935, "bulk_modulus_gpa": null, "shear_modulus_gpa": null, "hse06_gap_between_levels_at_gamma_ev": 0.544, "failures": ["It gave no response to a field. As VASP had left it, its gap in r²SCAN is under 0.25 eV, which is too narrow for a finite field."], "structure_from_the_learned_potential": {"cubic_cell_side_angstrom": 13.976, "positions_angstrom": {"Ge": [[3.631, 12.063, 11.901], [3.968, 10.65, 3.069], [10.717, 11.679, 13.382], [13.889, 5.422, 4.902], [8.893, 9.405, 13.434], [1.77, 3.66, 10.963], [7.203, 12.821, 13.875], [1.559, 11.475, 3.485], [12.904, 3.442, 0.898], [5.849, 8.054, 7.741], [3.696, 6.754, 6.933], [10.94, 0.233, 13.031], [12.732, 3.398, 5.854], [6.712, 4.726, 11.205], [5.868, 6.862, 12.069], [4.788, 1.977, 12.211], [12.16, 4.394, 9.532], [9.102, 2.028, 13.383], [3.076, 6.732, 2.506]], "S": [[10.103, 11.878, 6.234], [5.534, 12.296, 2.953], [9.604, 12.894, 2.917], [13.399, 3.848, 11.664], [13.009, 10.243, 6.247], [0.131, 12.204, 11.513], [1.634, 3.271, 2.953], [13.226, 9.142, 12.002], [8.078, 10.983, 9.501], [7.85, 1.176, 8.637], [13.93, 7.172, 6.322], [0.919, 9.957, 8.91], [7.728, 9.985, 2.3], [4.573, 5.235, 1.526]], "Se": [[13.198, 1.022, 13.843], [7.186, 3.627, 6.427], [11.802, 2.496, 2.918], [3.571, 6.43, 12.177], [1.802, 1.52, 6.082], [5.051, 0.247, 0.159], [5.622, 8.599, 10.261], [10.478, 8.065, 0.88], [12.381, 11.479, 1.201], [2.63, 3.017, 13.353], [8.752, 4.298, 10.085], [10.051, 1.429, 5.57], [0.188, 3.91, 8.025], [2.457, 6.668, 8.931], [9.779, 8.152, 4.768], [1.389, 1.227, 10.632], [5.958, 10.93, 12.648], [5.976, 7.295, 3.858], [6.475, 3.508, 13.191], [2.139, 13.857, 2.415], [13.101, 13.518, 4.504], [12.818, 6.769, 9.723], [11.519, 0.802, 10.726], [3.661, 4.62, 5.784], [10.834, 4.981, 6.328], [8.883, 5.084, 3.177], [5.258, 3.9, 9.499], [4.806, 1.799, 3.721], [9.422, 8.05, 11.337], [2.789, 8.367, 5.475], [8.159, 7.527, 8.03], [13.757, 13.378, 8.123], [4.38, 9.245, 1.134], [7.567, 13.863, 11.619], [7.06, 13.661, 5.527], [2.398, 11.927, 5.724], [8.28, 1.834, 1.733], [4.674, 12.302, 9.581], [2.799, 9.722, 11.891], [11.368, 10.996, 9.467], [1.286, 6.219, 0.824], [10.547, 4.057, 13.946], [5.893, 10.103, 6.507], [7.245, 7.18, 0.13], [12.558, 6.274, 3.102]], "Si": [[4.472, 0.023, 2.34], [11.896, 11.621, 5.079], [10.627, 6.056, 4.33], [10.957, 11.184, 2.948], [9.727, 9.167, 2.702], [9.892, 3.365, 2.096], [3.11, 5.153, 0.05], [13.404, 1.686, 11.624], [0.822, 10.232, 11.056], [2.132, 5.084, 4.103], [7.949, 8.871, 9.88], [4.83, 9.124, 4.748], [0.327, 6.204, 8.153], [6.348, 8.405, 1.882], [6.575, 11.998, 10.695], [0.766, 13.437, 6.1], [2.543, 1.64, 3.941], [9.248, 13.353, 4.967], [7.299, 3.231, 8.669], [8.009, 1.498, 6.526], [13.261, 11.136, 8.211], [12.286, 11.037, 11.612]]}}, "structure_relaxed_by_dft": {"cubic_cell_side_angstrom": 14.027, "positions_angstrom": {"Ge": [[3.653, 12.147, 12.035], [3.96, 10.664, 3.166], [10.822, 11.678, 13.422], [13.932, 5.501, 4.937], [8.951, 9.606, 13.429], [1.689, 3.662, 10.988], [7.27, 12.801, 13.938], [1.51, 11.551, 3.549], [12.987, 3.405, 0.918], [5.848, 8.005, 7.807], [3.695, 6.793, 6.999], [10.928, 0.213, 13.253], [12.767, 3.432, 5.826], [6.699, 4.693, 11.19], [5.919, 6.842, 12.073], [4.649, 2.005, 12.258], [12.215, 4.342, 9.593], [9.121, 2.058, 13.392], [3.192, 6.629, 2.462]], "S": [[10.113, 11.945, 6.211], [5.517, 12.274, 2.792], [9.737, 13.022, 2.885], [13.41, 3.828, 11.736], [13.043, 10.289, 6.265], [0.128, 12.265, 11.52], [1.735, 3.386, 3.004], [13.297, 9.198, 12.043], [8.063, 11.01, 9.534], [7.772, 1.145, 8.617], [14.01, 7.221, 6.398], [0.921, 10.014, 8.928], [7.683, 10.004, 2.31], [4.668, 5.201, 1.508]], "Se": [[13.255, 1.0, 13.976], [7.219, 3.626, 6.408], [11.853, 2.545, 2.985], [3.61, 6.464, 12.209], [1.769, 1.522, 6.068], [5.211, 0.353, 0.179], [5.616, 8.658, 10.245], [10.428, 8.148, 0.83], [12.486, 11.433, 1.225], [2.568, 3.042, 13.431], [8.732, 4.274, 10.067], [10.09, 1.453, 5.627], [0.202, 3.916, 8.048], [2.473, 6.715, 8.987], [9.891, 8.244, 4.735], [1.323, 1.234, 10.696], [5.913, 10.959, 12.73], [6.031, 7.279, 3.922], [6.36, 3.547, 13.187], [2.138, 13.964, 2.397], [13.163, 13.532, 4.49], [12.885, 6.725, 9.791], [11.494, 0.804, 10.898], [3.74, 4.675, 5.816], [10.929, 5.083, 6.283], [8.978, 5.164, 3.131], [5.227, 3.897, 9.487], [4.838, 1.743, 3.755], [9.429, 8.115, 11.378], [2.814, 8.376, 5.475], [8.153, 7.496, 8.084], [13.782, 13.432, 8.146], [4.236, 9.018, 1.307], [7.778, 13.776, 11.682], [7.102, 13.725, 5.425], [2.396, 11.977, 5.766], [8.277, 1.962, 1.751], [4.708, 12.521, 9.731], [2.815, 9.796, 11.917], [11.405, 11.033, 9.491], [1.404, 6.262, 0.849], [10.671, 4.026, 13.983], [5.889, 10.087, 6.605], [7.268, 7.176, 0.086], [12.664, 6.369, 3.098]], "Si": [[4.472, 0.024, 2.295], [11.908, 11.644, 5.081], [10.704, 6.14, 4.282], [11.003, 11.238, 2.926], [9.726, 9.247, 2.672], [9.954, 3.396, 2.088], [3.205, 5.152, 14.025], [13.394, 1.657, 11.746], [0.83, 10.29, 11.085], [2.173, 5.16, 4.21], [7.958, 8.901, 9.907], [4.887, 9.131, 4.81], [0.339, 6.207, 8.206], [6.387, 8.343, 1.889], [6.603, 12.03, 10.783], [0.744, 13.483, 6.122], [2.573, 1.667, 3.944], [9.313, 13.443, 4.934], [7.264, 3.211, 8.647], [8.012, 1.48, 6.517], [13.299, 11.18, 8.234], [12.344, 11.083, 11.63]]}}, "structure_as_vasp_had_left_it": {"cubic_cell_side_angstrom": 14.021, "positions_angstrom": {"Ge": [[3.716, 12.184, 12.065], [3.98, 10.682, 3.108], [10.755, 11.715, 13.464], [13.91, 5.45, 4.957], [8.921, 9.446, 13.406], [1.757, 3.641, 10.977], [7.385, 12.725, 13.931], [1.535, 11.508, 3.507], [13.002, 3.442, 0.926], [5.838, 7.983, 7.729], [3.687, 6.753, 6.931], [10.943, 0.278, 13.223], [12.716, 3.41, 5.871], [6.657, 4.701, 11.19], [5.832, 6.851, 12.026], [4.719, 1.973, 12.279], [12.232, 4.375, 9.638], [9.118, 2.135, 13.378], [2.981, 6.682, 2.458]], "S": [[10.091, 11.942, 6.236], [5.563, 12.302, 2.892], [9.701, 12.988, 2.908], [13.476, 3.835, 11.753], [12.997, 10.264, 6.299], [0.094, 12.282, 11.563], [1.652, 3.283, 2.991], [13.291, 9.22, 12.09], [8.029, 10.987, 9.43], [7.862, 1.165, 8.647], [14.017, 7.187, 6.406], [0.893, 10.013, 8.963], [7.722, 10.019, 2.226], [4.562, 5.259, 1.566]], "Se": [[13.271, 1.025, 13.977], [7.179, 3.61, 6.43], [11.878, 2.565, 2.993], [3.52, 6.535, 12.284], [1.777, 1.475, 6.067], [5.335, 0.342, 0.21], [5.586, 8.653, 10.184], [10.451, 8.085, 0.835], [12.455, 11.43, 1.236], [2.623, 2.99, 13.424], [8.702, 4.332, 10.067], [10.075, 1.455, 5.599], [0.202, 3.901, 8.071], [2.524, 6.676, 8.961], [9.849, 8.245, 4.732], [1.358, 1.212, 10.684], [5.986, 10.933, 12.663], [6.025, 7.325, 3.849], [6.366, 3.603, 13.219], [2.19, 13.906, 2.374], [13.132, 13.509, 4.5], [12.955, 6.747, 9.826], [11.531, 0.847, 10.877], [3.716, 4.629, 5.76], [10.892, 5.09, 6.324], [8.963, 5.151, 3.156], [5.208, 3.82, 9.507], [4.823, 1.792, 3.723], [9.398, 8.053, 11.306], [2.795, 8.359, 5.44], [8.147, 7.491, 8.029], [13.765, 13.413, 8.146], [4.298, 9.205, 1.177], [7.935, 13.722, 11.69], [7.081, 13.724, 5.476], [2.369, 11.925, 5.755], [8.327, 1.955, 1.741], [4.778, 12.68, 9.783], [2.829, 9.846, 11.891], [11.378, 11.041, 9.531], [1.256, 6.126, 0.784], [10.688, 4.083, 13.99], [5.861, 10.083, 6.566], [7.218, 7.205, 0.044], [12.639, 6.365, 3.136]], "Si": [[4.53, 0.024, 2.305], [11.883, 11.627, 5.105], [10.677, 6.141, 4.316], [10.985, 11.218, 2.947], [9.729, 9.225, 2.653], [9.977, 3.42, 2.098], [3.159, 5.125, 0.024], [13.439, 1.672, 11.741], [0.814, 10.319, 11.113], [2.122, 5.069, 4.152], [7.931, 8.887, 9.85], [4.857, 9.132, 4.76], [0.375, 6.192, 8.217], [6.345, 8.415, 1.836], [6.676, 12.053, 10.758], [0.731, 13.441, 6.117], [2.562, 1.614, 3.933], [9.285, 13.426, 4.953], [7.267, 3.203, 8.667], [8.019, 1.484, 6.538], [13.266, 11.168, 8.257], [12.31, 11.09, 11.671]]}}, "notes_on_the_results": {"why_null": "Values of youngs_modulus_gpa, bulk_modulus_gpa and shear_modulus_gpa that aren't known to be sound are left out."}, "run_times": ["melt and quench on a learned NEP in LAMMPS, and an anneal on PET-MAD-S 1.6, 6 runs (100 atoms): 760 to 1,229 s each on 4 vCPUs (AMD EPYC, Intel Xeon).", "r²SCAN+rVV10 relaxation in our DFT code, 6 runs (100 atoms): 91 to 460 s each on 8 vCPUs (AMD EPYC, Intel Xeon).", "r²SCAN optical spectrum and HSE06 levels in our DFT code, 6 runs (100 atoms): 92 to 177 s each on 16 vCPUs (AMD EPYC, Intel Xeon)."]}